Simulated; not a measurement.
{"formula": "ZrO2", "space_group": "Fm-3m", "property": "the electronic and static permittivities, Born charges and optical vibrations at Γ", "method": {"name": "the dielectric response, starting from the crystal as relaxed in PBE0", "program": "our DFT code", "run_in": "PBE0", "as_run": ["Our DFT code calculated the response to a field and the vibrations at Γ by perturbation theory in PBE0, for the relaxed crystal."], "by_quantity": ["birefringence: PBE0, of the electrons alone, at long wavelengths; in size", "refractive index: PBE0, of the electrons alone, at long wavelengths"], "in_general": "Perturbation theory gives the electronic permittivity and, except in most magnets, the Born charges. Where it can't take the ground state's functional, another stands in. Harmonic vibrations give the ions' part. Against measurements, r²SCAN's electronic permittivity was typically 5% off (HSE06's 2%), at worst 31% high or 66% low, and the top frequency 3%. Across 120 crystals, r²SCAN's static permittivity was typically 4% off below 20, and 21% above. Our DFT code gives the electrons' response and force constants. A repeat uses VASP. Our own scripts take slopes where runs give only forces or Berry phases, impose symmetry and sum rules, find the modes, and apply Gonze and Lee's formulas.", "caveats": ["Pure ZrO₂ is cubic only when very hot. Cubic crystals measured at room temperature usually hold Y or Ca, with O vacancies. This is the pure oxide."]}, "notes": ["Our DFT code calculated the response to a field and the vibrations at Γ by perturbation theory in PBE0, for the relaxed crystal."], "values": {"electronic_permittivity": 4.87, "static_permittivity": 35.3, "refractive_index": 2.207, "birefringence": 0, "lowest_optical_vibration_at_Γ_in_cm⁻¹": 254, "highest_vibration_at_Γ_without_the_longitudinal_shift_in_cm⁻¹": 581, "highest_vibration_at_Γ_with_the_longitudinal_shift_in_cm⁻¹": 685}, "structure": {"cell": {"a": 5.071}, "sites": [["Zr", "4a", 0, 0, 0], ["O", "8c", 0.25, 0.25, 0.25]], "relaxed_in": "PBE0", "starting_structure": "a measured one from the Crystallography Open Database"}, "notes_on_the_results": {"notes": ["Electronic permittivity ε∞, with the ions held: 4.87. Well below the gap and above the vibrations, the mean gives a refractive index of 2.207.", "Born charges in e, as means over directions: Zr +5.56, O −2.78.", "Static permittivity, with the ions free and the cell held: 35.3. The ions' part comes from the vibration at 254 cm⁻¹, whose kinetic energy is 74% O and 26% Zr.", "Optical vibrations at Γ, without the longitudinal shift, in cm⁻¹: 254* (×3), 581 (×3). Those marked * are infrared-active. The lowest one's kinetic energy is 74% O and 26% Zr, and the highest one's 100% O. With the field that a long polar wave brings, the highest frequency in any direction is 685 cm⁻¹, and that vibration's kinetic energy is 74% O and 26% Zr."]}, "run_times": {"this_calculation": ["Our DFT code, PBE0 DFPT Γ-point phonons with their ground state (3 atoms, 7×7×7 k-mesh): 27 s on 16 vCPUs (Intel Xeon).", "Our DFT code, PBE0 single point (3 atoms, 4×4×4 k-mesh): 6 s on 16 vCPUs (Intel Xeon).", "Our DFT code, PBE0 DFPT permittivity and Born charges with their ground state, 2 runs (3 atoms): 5 s (4×4×4 k-mesh) and 23 s (7×7×7 k-mesh) on 16 vCPUs.", "Together these used 16 vCPU-minutes."]}}